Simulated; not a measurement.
{"series": "desorption of a radical, as the face changes (reaction: Cl* → Cl(g); crystal: GaN; cover of the other sites: H; other atom's group: H)", "what_changes": "the face", "about": "These values are gathered from the members' own records, and the series may have further members that aren't given here. A pair of members is compared in the methods that have both. The methods disagree on it if two put it in opposite orders, each by more than any stated margin, and it's otherwise too close to tell if one is within that margin. Signs are counted likewise. A percentage is null where the mean size is within the margin. Agreement between methods doesn't show that they're right.", "quantities": [{"quantity": "the desorption energy, in eV", "methods_and_checks": ["Plane-wave PAW DFT on slabs in the DFT code, with no zero-point terms. A learned potential proposed the structures, r²SCAN+rVV10 converged them, and any other method is a single point on those. Too few measurements were found to check this sort of step. Against the measured barrier to methyl's desorption from GaAs(001), whose face and coverage needn't be ours, r²SCAN+rVV10 was 0.37 eV too low (19% of its size). On the same structures the error was 0.26 eV (13%) in HSE06-D3(BJ), 0.36 eV (18%) in rev-vdW-DF2, 0.74 eV (38%) in RPBE. RPBE has no dispersion term, so can put a state that dispersion binds, as it does a large adsorbed molecule, far too high. The methods' agreement is therefore also counted without it."], "members": [{"member": "(0001), at a surface Ga atom, with one top atom in four uncovered", "r²SCAN+rVV10": 4.68, "HSE06-D3(BJ)": 4.76, "rev-vdW-DF2": 4.53, "RPBE": 4.09, "ωB97M-V": 4.81}, {"member": "(0001)-2×2 with N adatoms, at a surface Ga atom", "r²SCAN+rVV10": 5.02, "HSE06-D3(BJ)": 5.11, "rev-vdW-DF2": 4.82, "RPBE": 4.38}], "agreement": {"margin": 0.03, "all methods but RPBE": {"on_each_member's_sign": {"agree": 2, "disagree": 0}, "on_each_pair's_order": {"agree": 1, "disagree": 0}}, "all methods": {"on_each_member's_sign": {"agree": 2, "disagree": 0}, "on_each_pair's_order": {"agree": 1, "disagree": 0}}, "HSE06-D3(BJ) against r²SCAN+rVV10": {"on_each_member's_sign": {"agree": 2, "disagree": 0}, "on_each_pair's_order": {"agree": 1, "disagree": 0}, "mean_difference": 0.085, "mean_absolute_difference_as_percent_of_the_mean_size": 1.8, "mean_absolute_difference_in_changes_between_members_as_percent_of_their_mean_size": 2.9}, "rev-vdW-DF2 against r²SCAN+rVV10": {"on_each_member's_sign": {"agree": 2, "disagree": 0}, "on_each_pair's_order": {"agree": 1, "disagree": 0}, "mean_difference": -0.175, "mean_absolute_difference_as_percent_of_the_mean_size": 3.6, "mean_absolute_difference_in_changes_between_members_as_percent_of_their_mean_size": 14.7}, "RPBE against r²SCAN+rVV10": {"on_each_member's_sign": {"agree": 2, "disagree": 0}, "on_each_pair's_order": {"agree": 1, "disagree": 0}, "mean_difference": -0.615, "mean_absolute_difference_as_percent_of_the_mean_size": 12.7, "mean_absolute_difference_in_changes_between_members_as_percent_of_their_mean_size": 14.7}}}]}